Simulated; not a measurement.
{"material": "amorphous Si₈₇Mg₁₃ oxynitride with 58% N", "nominal_atomic_percent": {"Mg": 5.31, "N": 34.32, "O": 24.85, "Si": 35.52}, "how_its_cells_were_made": "The learned potential PET-MAD-S 1.6 cooled 6 melts of about 99 atoms (starting temperature 3900 to 4300 K) at 86 to 95 K/ps, with its pressure corrected to DFT's, to 45% of their starting temperature, and then to 300 K in a few ps. VASP, in r²SCAN+rVV10 without spin, then relaxed each glass's atoms and volume at 0 K. Springs kept the hot anions from pairing. So fast a quench leaves more disorder than a real glass has, and the composition may really crystallise or unmix.", "cell": "Number 1 of 6. One cell's values scatter about the glass's.", "atoms_in_the_cell": {"Mg": 5, "N": 34, "O": 24, "Si": 35}, "structure": {"method": "A learned potential's quench, last relaxed in r²SCAN+rVV10 by our DFT code.", "cubic_cell_side_angstrom": 10.525, "positions_angstrom": {"Mg": [[6.87, 1.1, 6.18], [7.02, 1.87, 3.08], [10.28, 6.98, 2.75], [4.28, 8.82, 0.5], [7.31, 10.47, 9.78]], "N": [[8.74, 9.2, 0.43], [9.73, 3.62, 4.67], [8.51, 6.24, 8.83], [1.99, 7.7, 5.88], [7.21, 4.29, 9.52], [6.04, 7.8, 4.52], [4.49, 8.1, 6.98], [3.81, 3.95, 2.73], [5.69, 0.18, 3.26], [3.18, 7.68, 9.74], [2.48, 0.39, 9.91], [0.76, 2.6, 2.4], [4.37, 3.46, 6.61], [7.88, 10.5, 7.84], [10.33, 8.47, 4.25], [3.55, 5.34, 5.21], [10.07, 3.88, 8.67], [0.63, 7.58, 0.92], [0.56, 10.51, 1.27], [1.92, 3.2, 4.53], [7.55, 10.03, 5.12], [1.78, 3.17, 9.4], [6.94, 3.75, 1.75], [5.51, 5.78, 2.79], [0.22, 1.06, 4.61], [0.78, 5.93, 4.49], [3.3, 9.73, 1.99], [0.28, 0.97, 8.37], [8.3, 6.07, 3.06], [9.87, 9.8, 6.52], [7.56, 7.74, 6.77], [7.19, 6.55, 0.66], [1.42, 4.32, 6.74], [2.94, 1.9, 1.22]], "O": [[3.05, 1.25, 3.76], [0.71, 8.93, 9.4], [1.17, 6.02, 9.11], [8.87, 2.15, 6.78], [2.53, 9.74, 7.58], [2.64, 1.83, 6.48], [6.71, 1.63, 10.47], [1.8, 10.16, 5.38], [7.07, 8.39, 2.53], [5.12, 0.79, 6.79], [5.68, 6.81, 8.97], [9.04, 1.64, 2.6], [9.8, 2.07, 0.05], [7.2, 2.72, 4.96], [3.7, 5.68, 7.92], [10.04, 6.8, 6.7], [4.19, 2.12, 8.93], [6.15, 9.05, 0.12], [5.92, 5.85, 6.37], [3.95, 9.49, 4.81], [4.96, 3.86, 0.31], [9.26, 4.81, 0.66], [3.02, 6.73, 3.27], [8.29, 4.87, 6.47]], "Si": [[1.53, 7.37, 10.01], [2.78, 3.57, 5.97], [4.03, 5.46, 3.52], [0.32, 7.39, 5.45], [5.94, 7.51, 6.2], [6.51, 3.18, 0.07], [2.39, 6.55, 4.76], [0.65, 4.37, 5.15], [1.89, 1.28, 5.02], [7.39, 8.29, 0.85], [4.04, 10.34, 3.38], [2.53, 2.73, 2.7], [4.16, 7.19, 8.46], [8.91, 4.71, 9.55], [6.8, 6.84, 3.31], [4.53, 5.13, 6.64], [0.12, 9.92, 5.02], [10.32, 1.49, 1.46], [1.5, 10.26, 8.7], [6.54, 9.41, 3.97], [6.94, 6.04, 9.57], [7.99, 5.25, 1.62], [9.39, 0.68, 7.44], [8.17, 9.34, 6.55], [10.39, 9.05, 0.52], [4.22, 1.92, 7.33], [0.22, 2.43, 9.29], [5.28, 4.3, 1.86], [10.16, 2.33, 3.67], [3.1, 9.02, 6.18], [8.44, 3.41, 5.77], [1.15, 4.54, 8.45], [2.97, 2.08, 10.03], [2.32, 0.25, 1.11], [8.54, 6.37, 7.16]]}}, "density": {"method": "The volume that VASP's r²SCAN+rVV10 gave after the learned potential's quench.", "known_error": "It was 4% from the measured density (root mean square) in 45 oxide glasses and dense films.", "g_per_cm3": 2.8}, "thermal_conductivity": {"method": "Calculated by the harmonic theory of Allen and Feldman, in r²SCAN+rVV10 without spin, by our plane-wave PAW DFT code. That relaxed the cell's atoms again at its volume, to 0.003 eV/Å, and found its force constants by perturbation theory, at 500 eV and Γ. They were interpolated to 4×4×4 wavevectors, with the long-ranged forces of the Born charges. A mode's diffusivity sums its couplings to the others by the heat flux, and we gave that sum's delta function a Gaussian's standard deviation of 1.7 meV, which is four spacings of the lower half of the modes. The modes have Bose–Einstein statistics, and the structure is frozen at every temperature. Anharmonicity, the long free paths of sound waves, any electrons' heat and a film's interfaces are left out.", "known_error": "It usually reads low, and it failed its check on films. For about 55 bulk oxide glasses at room temperature, it gave a median 0.8 of the measured value, and 0.65 to 1.1 for eight in ten. About a quarter of those were measured as diffusivities, which we multiplied by our own heat capacities. For 19 oxide and nitride films the median was 0.8 too, but that range was 0.5 to 1.6, and it predicted the changes between one laboratory's films no better than assuming none. In–Zn and In–Ga–Zn oxides read 0.45 to 0.75, and no oxide of Hf or Zr could be checked. Other temperatures are nearly unchecked, and the cold values can be much lower still, as Si₃N₄'s was at 100 K.", "cautions": ["Some of these results are doubtful; see the notes after them."], "at_300_k_w_per_m_k": 1.14, "along_x_y_and_z_at_300_k_w_per_m_k": [1.08, 1.2, 1.13], "by_temperature_w_per_m_k": {"100 K": 0.453, "150 K": 0.7, "200 K": 0.888, "250 K": 1.03, "300 K": 1.14, "400 K": 1.28, "500 K": 1.38, "600 K": 1.43}, "notes_on_the_results": {"cautions": ["In this cell, halving or doubling the Gaussian changes the value at 100 K by 13%."]}}, "dielectric_response": {"method": "Perturbation theory in r²SCAN+rVV10 by our DFT code, on a shifted 2×2×2 mesh, with the ions' part from the harmonic modes at Γ. One soft mode can dominate that part in a cell.", "known_error": "These weren't themselves checked against measurements. In 356 oxide cells both constants were a median 2% above those of a method in VASP, whose static constant erred by about 25% against measured oxides. That one was 1.6 to 1.8 times too high for five of nine films with much La or Zr, and only 0.4 to 0.6 of the four highest measured constants, those of Nb₂O₅, SrTa₂O₆, LaLuO₃ and a bismuth borate.", "electronic_dielectric_constant": 3.28, "static_dielectric_constant": 7.12, "mean_born_charges_e": {"Mg": 2.1, "N": -2.2, "O": -1.91, "Si": 3.14}}, "run_times": ["r²SCAN+rVV10 relaxation, perturbation theory with a field and Allen–Feldman sums in our DFT code (98 atoms): 409 s on 16 vCPUs (AMD EPYC)."]}